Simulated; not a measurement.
{"formula": "Ca2Ir4GaGe3", "space_group": "P-4m2", "property": "relaxed structure and formation energy", "method": {"name": "r²SCAN", "program": "our DFT code", "known_error": "On alloys and other crystals with few anions or none in our tests, it missed measured formation enthalpies by 0.05 eV per atom and volumes by 1.5% on average. Its competing phases and elements may have used any of our builds. Put on one zero, their energies agreed within 0.13 meV per atom in nine of ten, but about one magnetic run in fifty ended in another state."}, "notes": ["A learned potential took the relaxation's first steps, and DFT finished it. No distortion of lower symmetry was looked for, except any that an order of spins or orbitals brings, so the crystal may be unstable against one.", "The values with spin–orbit coupling rest on a further run, with no atom moved. All the others leave it out. In our tests on six compounds, our DFT code and VASP differed by 0.01 eV per atom on average in the coupling's effect on the formation energy.", "The hull is built from a list of measured and predicted phases of these elements, in the same method. Most of those were relaxed by a learned potential and then loosely by DFT, which in a few left the potential's cell as it was.", "In our tests the cohesive energies of 22 transition metals missed by 0.4 eV per atom on average, and a compound carries its elements' errors in proportion.", "The states at the Fermi level are averaged over about 0.1 eV.", "A label such as Ir1 counts that element's sites, in the structure's order.", "The formation energy is relative to fcc Ca, fcc Ir, α-Ga and diamond Ge.", "Our list of phases has no other structure of this formula, so none was compared."], "structure": {"cell": {"a": 4.175, "c": 10.286}, "sites": [["Ca", "2g", 0, 0.5, 0.2473], ["Ir", "1a", 0, 0, 0], ["Ir", "1b", 0.5, 0.5, 0], ["Ir", "2g", 0, 0.5, 0.633], ["Ga", "1c", 0.5, 0.5, 0.5], ["Ge", "1d", 0, 0, 0.5], ["Ge", "2g", 0, 0.5, 0.8717]], "relaxed_in": "r²SCAN", "before_relaxation": {"source": "a calculated one from the Alexandria database", "space_group": "P-4m2", "cell": {"a": 4.215, "c": 10.371}, "sites": [["Ca", "2g", 0, 0.5, 0.2467], ["Ir", "1a", 0, 0, 0], ["Ir", "1b", 0.5, 0.5, 0], ["Ir", "2g", 0, 0.5, 0.6334], ["Ga", "1c", 0.5, 0.5, 0.5], ["Ge", "1d", 0, 0, 0.5], ["Ge", "2g", 0, 0.5, 0.8714]]}}, "values": {"formation_energy_eV_per_atom": -0.716, "energy_above_hull_meV_per_atom": 18, "cohesive_energy_eV_per_atom": 5.43, "band_gap_eV": 0.0, "states_at_fermi_level_per_eV_per_atom": 0.39, "unenhanced_sommerfeld_coefficient_mJ_per_K2_per_mol_of_atoms": 0.91, "density_g_per_cm3": 10.53, "volume_Å3_per_atom": 17.93, "magnetic_order": "none", "formation_energy_with_spin_orbit_eV_per_atom": -0.695, "band_gap_with_spin_orbit_eV": 0.0, "states_at_fermi_level_with_spin_orbit_per_eV_per_atom": 0.4, "dimensions_of_bonding": 3, "is_polar": false, "nearest_neighbours_Å": {"Ir–Ge": 2.46, "Ir–Ga": 2.5, "Ca–Ge": 3.2}, "neighbours": {"Ca": "6 Ge (4 at 3.20 and 2 at 3.33 Å), 8 Ir (4 at 3.20 and 4 at 3.29 Å) and 2 Ga at 3.33 Å [1 more Ge at 3.86 Å]", "Ir1 and Ir2": "4 Ge at 2.47 Å, 4 Ir at 2.95 Å and 4 Ca at 3.29 Å", "Ir3": "3 Ge (1 at 2.46 and 2 at 2.50 Å), 2 Ga at 2.50 Å and 4 Ca at 3.20 Å", "Ga": "4 Ir at 2.50 Å, 4 Ge at 2.95 Å and 4 Ca at 3.33 Å [distorted cuboctahedron]", "Ge1": "4 Ir at 2.50 Å, 4 Ga at 2.95 Å and 4 Ca at 3.33 Å [distorted cuboctahedron]", "Ge2": "5 Ir (1 at 2.46 and 4 at 2.47 Å) and 4 Ca at 3.20 Å"}, "shortest_distances_of_other_pairs_Å": {"Ge–Ge": 3.96}, "lowest_mixture_of_other_formulas": [{"formula": "CaIr2Ge2", "space_group": "I4/mmm", "share_of_atoms": 0.5, "formation_energy_eV_per_atom": -0.736, "structure_is_from": "the Materials Project"}, {"formula": "CaIr2GaGe", "space_group": "P4/nmm", "share_of_atoms": 0.5, "formation_energy_eV_per_atom": -0.732, "structure_is_from": "OQMD"}], "energy_above_that_mixture_meV_per_atom": 18}, "notes_on_the_results": {"notes": ["No lower state came from starting with parallel or opposed spins."]}, "run_times": {"relaxation_and_ground_state": ["The learned potential PET-MAD, first guess at the structure, which DFT may not use (10 atoms): 13 s on 4 vCPUs (AMD EPYC).", "Our DFT code, r²SCAN single point, 8 runs (10 atoms): from 12 s (196 k-points, light settings) to 36 s (196 k-points, spin-polarised, light settings) on 4 vCPUs, summing to 2.9 min.", "Our DFT code, r²SCAN single point, 4 runs (20 atoms, spin-polarised, light settings): from 17 s to 30 s (both of those: 108 k-points) on 16 vCPUs (AMD EPYC), summing to 84 s.", "Our DFT code, r²SCAN relaxation (10 atoms, 200 k-points, 5 steps): 28 s on 4 vCPUs (AMD EPYC).", "Our DFT code, r²SCAN single point with band energies (10 atoms, 256 k-points, bands at 126 k-points): 26 s on 16 vCPUs (AMD EPYC).", "Our DFT code, r²SCAN single point with density of states (10 atoms, 147 k-points, 1,176-point k-mesh for the density of states): 24 s on 4 vCPUs (AMD EPYC).", "Our DFT code, r²SCAN+SOC single point with density of states (10 atoms, 147 k-points, 1,176-point k-mesh for the density of states): 38 s on 16 vCPUs (AMD EPYC).", "Together these used 55 vCPU-minutes."]}}